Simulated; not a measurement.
{"formula": "ScZrCS", "space_group": "P6_3mc", "property": "electric field gradients and quadrupole couplings", "method": {"name": "r²SCAN", "program": "dft", "known_error": "In our tests on 74 crystals, 83 quadrupole couplings of various elements lay typically 10% from the measured ones, and within 25% four times in five, though small ones can be far off."}, "notes": ["The gradients are for atoms at rest. Vzz is the tensor's principal value of largest size. A coupling is the size of eQVzz/h, for the isotope's tabulated quadrupole moment Q (Stone, IAEA, INDC(NDS)-0833, 2021)."], "caution": "Some of these results are doubtful; see the notes after them.", "values": {"sites": {"Sc": {"Vzz_1e21_V_per_m2": 0.2, "asymmetry": 0.0, "Vzz_axis": "along c", "isotope": "45Sc", "quadrupole_coupling_size_MHz": 1.05, "highest_NQR_line_MHz": 0.224}, "Zr": {"Vzz_1e21_V_per_m2": 0.06, "asymmetry": 0.0, "isotope": "91Zr", "quadrupole_coupling_size_MHz": 0.253, "highest_NQR_line_MHz": 0.076}, "C": {"Vzz_1e21_V_per_m2": 0.47, "asymmetry": 0.0}, "S": {"Vzz_1e21_V_per_m2": 2.11, "asymmetry": 0.0, "isotope": "33S", "quadrupole_coupling_size_MHz": 3.55, "highest_NQR_line_MHz": 1.77}}}, "structure": {"cell": {"a": 3.432, "c": 12.069}, "sites": [["Sc", "2b", "1/3", "2/3", 0], ["Zr", "2b", "1/3", "2/3", 0.2964], ["C", "2a", 0, 0, 0.3965], ["S", "2b", "1/3", "2/3", 0.6477]], "relaxed_in": "r²SCAN", "starting_structure": "a calculated one from the Open Quantum Materials Database"}, "ground_state": {"method": "r²SCAN", "program": "dft", "energy_above_hull_meV_per_atom": 33, "magnetic_order": "none"}, "notes_on_the_results": {"notes": ["At Zr, C and S, a coarser mesh of k-points may change the gradient by up to a quarter, or by 0.04 × 10²¹ V/m² where it is small."]}, "run_times": {"this_property": ["r²SCAN single point with electric field gradients (8 atoms, 4,032 k-points): 7 s on 16 vCPUs (AMD EPYC).", "r²SCAN single point with electric field gradients (8 atoms, 2,166 k-points): 36 s on 4 vCPUs (Intel Xeon).", "Together these used 4.3 vCPU-minutes."]}}